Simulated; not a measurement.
{"formula": "MnOs2F12", "space_group": "P-1", "property": "magnetic ground state among collinear orders", "method": {"name": "r²SCAN+U+rVV10 (U = 1.7 eV on Mn)", "program": "dft", "known_error": "On oxides and halides with a U in our tests, it told rightly whether a magnet has a net moment or is an antiferromagnet in 158 of 184, missed measured ordered moments by 0.3 μB on average, and gave an order to 10 of 11 that really have none. Its competing phases and elements may have used any of our builds. Put on one zero, their energies agreed within 0.13 meV per atom in nine of ten, but about one magnetic run in fifty ended in another state."}, "notes": ["The moments are spins alone, and a site's is that within a sphere whose radius is about 0.4 of its atom's shortest bond. That holds only a third to three quarters of a 4d or 5d ion's spin.", "A label such as F1 counts that element's sites, in the structure's order.", "The values with spin–orbit coupling rest on a further run, with no atom moved and the spins started along c. All the others leave it out.", "With spin–orbit coupling a gap in r²SCAN+U+rVV10 is usually too narrow, so it needn't be nearer the real one than the gap without.", "The magnetic orders were compared without spin–orbit coupling, which is strong on Os, and can change which is lowest."], "caution": "Some of these results are doubtful; see the notes after them.", "structure": {"cell": {"a": 4.968, "b": 5.493, "c": 8.511, "alpha": 74.35, "beta": 89.88, "gamma": 63.18}, "sites": [["Mn", "1a", 0, 0, 0], ["Os", "2i", 0.2514, 0.5102, 0.7373], ["F", "2i", 0.0554, 0.268, 0.7902], ["F", "2i", 0.0267, 0.2605, 0.4495], ["F", "2i", 0.0183, 0.2613, 0.1344], ["F", "2i", 0.4413, 0.7382, 0.7065], ["F", "2i", 0.4805, 0.7304, 0.3696], ["F", "2i", 0.4725, 0.7357, 0.0581]], "relaxed_in": "r²SCAN+U+rVV10 (U = 1.7 eV on Mn)", "starting_structure": "a calculated one from the Open Quantum Materials Database"}, "values": {"magnetic_order": "antiferromagnetic", "kind_of_order_is_decided_in_this_method": true, "net_moment_μB_per_formula_unit": 0.0, "site_moments_μB": {"Mn": [4.22, -4.22], "Os": [1.31, -1.31], "F1": [0.06, -0.06], "F2": [0.17, -0.17], "F3": [0.05, -0.05], "F4": [0.16, -0.16], "F5": [0.16, -0.16], "F6": [0.04, -0.04]}, "with_spin_orbit": {"sizes_of_spin_moments_μB": {"Mn": 4.21, "Os": 1.27, "F": {"from": 0.04, "to": 0.17}}}, "without_it_on_the_same_k_points": {"sizes_of_spin_moments_μB": {"Mn": 4.22, "Os": 1.31, "F": {"from": 0.04, "to": 0.17}}}, "list_of_orders": [{"order": "the ground state's order (spins opposed in all of the Mn–Os pairs at 3.76 Å, all at 3.79 Å and all of the Os–Os pairs at 4.74 Å)", "energy_meV_per_magnetic_atom": -38}, {"order": "Mn opposed to Os (spins opposed in all of the Mn–Os pairs at 3.76 Å, all at 3.79 Å and none of the Os–Os pairs at 4.74 Å)", "energy_meV_per_magnetic_atom": -38}, {"order": "spins opposed in all of the Mn–Os pairs at 3.76 Å, none at 3.79 Å and all of the Os–Os pairs at 4.74 Å", "energy_meV_per_magnetic_atom": -29}, {"order": "parallel spins", "energy_meV_per_magnetic_atom": 0}]}, "ground_state": {"method": "r²SCAN+U+rVV10", "program": "dft", "energy_above_hull_meV_per_atom": 0}, "notes_on_the_results": {"notes": ["By their coarse meshes of k-points, the list's energies can be several meV off.", "Spins are opposed in all of the Mn–Os pairs at 3.74 Å and in all at 3.77 Å. The spins form alternating (001) layers, 2.1 to 3.9 Å apart.", "This is the lowest state found from 16 collinear starts. The list's distances and energies, per Mn or Os atom, are from rougher runs with fewer k-points, on the structure relaxed from parallel spins. With the two compared states relaxed and with the full k-points, this state lies 40 meV per Mn or Os atom below parallel spins. The list leaves out further states, from −29 up.", "The ground state's band edges weren't searched for again with spin–orbit coupling, so its gap with that may be too wide.", "The crystal has moments on Os, which has no U, and in our tests on such compounds the gap in r²SCAN+U+rVV10 was typically a third of HSE06's."]}}